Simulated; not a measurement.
{"formula": "Cs2NaAmBr6", "space_group": "Fm-3m", "property": "magnetic ground state among collinear orders", "method": {"name": "r²SCAN+rVV10", "program": "dft", "known_error": "On compounds of Ce, Yb and the actinides in our tests, it told rightly whether a magnet has a net moment or is an antiferromagnet in 29 of 41, and gave moments to 30 of 43 that have no magnetic order."}, "notes": ["The moments are spins alone, and a site's is that within a sphere whose radius is about 0.4 of its atom's shortest bond.", "The values with spin–orbit coupling rest on a further run, with no atom moved and the spins started along c. All the others leave it out.", "Nearly all the compounds of Am from which the hull is built are copies of like elements' compounds, so a missing competing phase is likelier than usual.", "A partly filled 5f shell has several states in r²SCAN, and a calculation can end in one that is up to 0.1 eV per atom above the lowest, with another gap and another ranking of the magnetic orders. In our tests against measurement, r²SCAN bound trivalent americium too weakly, by about 0.8 eV for each Am atom, and tetravalent by 0.4. So it can make americium divalent where it really isn't.", "The moments on americium are the spins alone, without the orbital moment. In trivalent americium, the usual kind, the orbital moment cancels the spin, so americium may really have no moment.", "r²SCAN puts the filled 5f levels of americium too high and the empty ones too low, so the real gap may be much wider than r²SCAN's, as it was by 1.5 to 2 eV in our tests of three dioxides.", "With spin–orbit coupling a gap in r²SCAN+rVV10 is usually too narrow, so it needn't be nearer the real one than the gap without."], "caution": "Some of these results are doubtful; see the notes after them.", "values": {"magnetic_order": "ferromagnetic", "kind_of_order_is_decided_in_this_method": false, "net_moment_μB_per_formula_unit": 6.0, "magnetisation_T": 0.19, "site_moments_μB": {"Am": 5.82}, "with_spin_orbit": {"sizes_of_spin_moments_μB": {"Am": 5.62}, "net_spin_moment_μB_per_formula_unit": 5.84}, "without_it_on_the_same_k_points": {"sizes_of_spin_moments_μB": {"Am": 5.82}, "net_spin_moment_μB_per_formula_unit": 6.0}, "list_of_orders_from_another_structure_or_filling": [{"order": "parallel spins", "energy_meV_per_magnetic_atom": 0}, {"order": "spins opposed in 1/3 of the Am–Am pairs at 7.97 Å", "energy_meV_per_magnetic_atom": 0.4}, {"order": "spins opposed in all of the Am–Am pairs at 7.97 Å", "energy_meV_per_magnetic_atom": 164}]}, "structure": {"cell": {"a": 11.331}, "sites": [["Cs", "8c", 0.25, 0.25, 0.25], ["Na", "4a", 0, 0, 0], ["Am", "4b", 0.5, 0.5, 0.5], ["Br", "24e", 0.2501, 0, 0]], "relaxed_in": "r²SCAN+rVV10", "starting_structure": "a guess, made by putting other elements into another crystal's structure, with its cell estimated from like compounds, by learned potentials and a fit to DFT's volumes"}, "ground_state": {"method": "r²SCAN+rVV10", "program": "dft", "energy_above_hull_meV_per_atom": 3}, "notes_on_the_results": {"notes": ["By their coarse meshes of k-points, the list's energies can be several meV off.", "The runs in the list of orders had another structure, spin state or filling of the orbitals than the ground state, so their energies don't measure the coupling of its spins.", "The magnetic order is undecided, since the lowest states are too close to rank with confidence. One of them has opposed spins and no net moment, and the values are for another.", "This is the lowest state found from ten collinear starts. The list's distances and energies, per Am, are from rougher runs with fewer k-points, on one structure close to the final one. With the two compared states relaxed and with the full k-points, the best other state lies 0.3 meV per Am higher. In the rougher runs, an opposed order at +0.4 meV per Am has a gap in r²SCAN+rVV10 that is 0.06 eV wider than parallel spins'. In the list, the state at +164 is a metal.", "Parallel spins gain 208 meV per Am on leaving the crystal's symmetry, under which the electrons share a degenerate level's orbitals equally. That comes from filling some of those orbitals rather than others, together with the distortion, and mostly from the filling if the atoms hardly move.", "Spin–orbit coupling, which the search of orders leaves out, splits an f shell's levels by itself, so the real crystal may gain nothing by distorting.", "A distortion to a lower symmetry strains the crystal by up to 1.1% and shifts atoms by up to 0.02 Å, which is averaged out in the structure that is given."]}}